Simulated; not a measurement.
{"formula": "Li3Ca2TaS6", "space_group": "C2/m", "property": "refractive index and optical absorption", "method": {"name": "r²SCAN by independent particles, moved to HSE06's gap, without excitons, local fields, phonons or spin–orbit coupling", "program": "dft", "known_error": "In our tests on 54 crystals with direct gaps over 1.2 eV, it missed the refractive index measured below the gap by 3% on average, while Abbe numbers were about a quarter too high, and absorption near the edge was often only half the measured."}, "notes": ["The onsets share the error of HSE06's gap. In our tests on 150 semiconductors to which it gave 1 to 4 eV, HSE06 missed the measured gap by 0.3 eV on average, and was up to about 1 eV too narrow in ionic ones.", "The remaining notes are on the crystal's structure and ground state.", "The gap in r²SCAN is typically 20 to 30% too narrow, by our tests."], "caution": "Some of these results are doubtful; see the notes after them.", "values": {"refractive_index_at_long_wavelengths": 2.46, "electronic_permittivity": 6.07, "refractive_index_at_589_nm": 2.74, "refractive_index_at_589_nm_by_polarisation": {"at 32° from c": 2.71, "along b": 2.75, "at 13° from a": 2.76}, "birefringence_at_long_wavelengths": 0.039, "birefringence_at_589_nm": 0.045, "abbe_number": null, "onset_of_direct_absorption_at_1_per_μm_eV": 2.6, "onset_above_band_gap_eV": 0.35, "onset_of_direct_absorption_at_10_per_μm_eV": 2.82, "direct_absorption_at_589_nm_per_μm": 0, "efficiency_of_an_ideal_solar_cell_0.5_μm_thick_by_direct_absorption_percent": 8.9}, "structure": {"cell": {"a": 6.652, "b": 11.699, "c": 6.415, "beta": 109.27}, "sites": [["Li", "2a", 0, 0, 0], ["Li", "4g", 0, 0.3588, 0], ["Ca", "4h", 0, 0.1696, 0.5], ["Ta", "2d", 0, 0.5, 0.5], ["S", "4i", 0.2715, 0, 0.7357], ["S", "8j", 0.2261, 0.3522, 0.7452]], "relaxed_in": "r²SCAN", "starting_structure": "a calculated one from the Alexandria database"}, "ground_state": {"method": "r²SCAN", "program": "dft", "energy_above_hull_meV_per_atom": 40, "magnetic_order": "none"}, "notes_on_the_results": {"notes": ["Every transition is moved up by 0.59 eV, which makes the least direct gap 2.60 eV, as in HSE06. The band gap in HSE06 is 2.25 eV, and without phonons nothing is absorbed between the two.", "The transition across r²SCAN's least direct gap, at Γ, is weak: its Kane energy 2|p|²/m is 0.84 eV, as a mean over polarisations. The first transition at that point whose mean Kane energy is 1 eV or more lies 1.35 eV higher.", "Some polarisation reaches 1 per μm at 2.60 eV, and at 2.70 eV all of them do, a spread of 0.10 eV. The first polarisation lies nearly perpendicular to the ab plane and the last along b, 90° apart.", "Up to 10 eV, the mean ε₂, smoothed by 0.1 eV, has peaks of 7.3 at 3.1 eV, 6.2 at 5.9 eV and 8.0 at 7.5 eV.", "The mean index rises by 0.4224 from 656 to 486 nm, for an Abbe number of 4.1, which doesn't count, since the crystal absorbs at or near those wavelengths.", "Sunlight (AM1.5G) offers 9.8 mA/cm² above the band gap of 2.25 eV, of which a film 500 nm thick on a mirror, with no reflection at its front, absorbs 5.0 by direct transitions. With only the radiative loss of a perfect absorber with that gap, a film's efficiency would be 8.9%. With so indirect a gap a real film also absorbs with a phonon's help, as silicon does, and could be far more efficient.", "Spin–orbit coupling, which is left out, narrows the least direct gap by 0.12 eV, and may move the onsets by as much."]}, "run_times": {"this_property": ["HSE06 single point with band energies (12 atoms, 36 k-points, bands at 4 k-points): 21 s on 16 vCPUs (Intel Xeon).", "r²SCAN single point with independent-particle optics (12 atoms, 80 k-points, 100 bands, k·p interpolation between the k-points): 84 s on 4 vCPUs (Intel Xeon).", "r²SCAN single point with independent-particle optics (12 atoms, 80 k-points, 1 k-point for the optics, 35 empty bands): 26 s on 4 vCPUs (Intel Xeon).", "Together these used 13 vCPU-minutes."]}}